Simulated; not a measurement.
{"formula": "Er2Mn12P7", "space_group": "P-6", "property": "electric field gradients and quadrupole couplings", "method": {"name": "r²SCAN", "program": "our DFT code", "known_error": "In our tests on 74 crystals, none a known magnet or with a U, 83 quadrupole couplings lay typically 10% from the measured ones, but small ones can be far off, and in four salts with nearly degenerate d orbitals Fe's Mössbauer splittings were mostly 1.6 to 3 times too large."}, "notes": ["The gradients are for atoms at rest. Vzz is the tensor's principal value of largest size. A coupling is the size of eQVzz/h, for the isotope's tabulated quadrupole moment Q (Stone, IAEA, INDC(NDS)-0833, 2021). A site's number counts its element's sites in the structure's order.", "In our tests on five metals of lanthanides with 4f in the core, each relaxed in both codes, our DFT code's and VASP's gradients at atoms other than the lanthanide and Pt differed by up to a quarter, and small ones and their asymmetries by more.", "Any hyperfine field from the 4f moments of Er is left out.", "The remaining notes are on the crystal's structure and ground state.", "Er is calculated as trivalent, with its 4f electrons held in the core, so their moment and levels are left out. Its PAW file is pslibrary's, regenerated with an added f projector that was set by agreement with VASP.", "r²SCAN can give a metal moments that are too large, or that the real one lacks, and can choose the wrong order.", "r²SCAN's large moments on Mn made several metals' volumes over 5% too large in our tests."], "caution": "Some of these results are doubtful; see the notes after them.", "values": {"sites": {"Er1": {"Vzz_1e21_V_per_m2": null}, "Er2": {"Vzz_1e21_V_per_m2": null}, "Mn1": {"Vzz_1e21_V_per_m2": 1.81, "asymmetry": 0.13, "Vzz_axis": "at right angles to c", "isotope": "55Mn", "quadrupole_coupling_size_MHz": 14.4, "highest_NQR_line_MHz": 4.32}, "Mn2": {"Vzz_1e21_V_per_m2": 2.0, "asymmetry": 0.96, "Vzz_axis": "at right angles to c", "isotope": "55Mn", "quadrupole_coupling_size_MHz": 15.9, "highest_NQR_line_MHz": 4.24}, "Mn3": {"Vzz_1e21_V_per_m2": 3.47, "asymmetry": 0.15, "Vzz_axis": "at right angles to c", "isotope": "55Mn", "quadrupole_coupling_size_MHz": 27.7, "highest_NQR_line_MHz": 8.28}, "Mn4": {"Vzz_1e21_V_per_m2": 1.31, "asymmetry": 0.71, "Vzz_axis": "at right angles to c", "isotope": "55Mn", "quadrupole_coupling_size_MHz": 10.4, "highest_NQR_line_MHz": 2.89}, "P1": {"Vzz_1e21_V_per_m2": 3.48, "asymmetry": 0.11}, "P2": {"Vzz_1e21_V_per_m2": 1.57, "asymmetry": 0.36}, "P3": {"Vzz_1e21_V_per_m2": 1.58, "asymmetry": 0.61}}}, "structure": {"cell": {"a": 9.612, "c": 3.654}, "sites": [["Er", "1a", 0, 0, 0], ["Er", "1d", "1/3", "2/3", 0.5], ["Mn", "3j", 0.0989, 0.3821, 0], ["Mn", "3j", 0.3913, 0.2181, 0], ["Mn", "3k", 0.0516, 0.765, 0.5], ["Mn", "3k", 0.5349, 0.104, 0.5], ["P", "1e", "2/3", "1/3", 0], ["P", "3j", 0.0844, 0.6208, 0], ["P", "3k", 0.2471, 0.0444, 0.5]], "relaxed_in": "r²SCAN", "starting_structure": "a calculated one from the Materials Project"}, "ground_state": {"method": "r²SCAN", "program": "our DFT code", "energy_above_hull_meV_per_atom": 0, "magnetic_order_without_4f_moments": "antiferromagnetic"}, "notes_on_the_results": {"notes": ["In 10²¹ V/m², Vzz comes out as −1.3 (asymmetry 0.14) at Er1 and +0.4 (asymmetry 0.29) at Er2. That isn't given as a value, since the 4f electrons are frozen as a round shell, which leaves out their own gradient.", "By Löwdin's projections, Mn1's d orbitals hold 5.85 electrons, and dxy + dx²−y² − (dxz + dyz)/2 − dz² is +0.14, with z along the axis of Vzz; Mn2's d orbitals hold 5.88 electrons, and dxy + dx²−y² − (dxz + dyz)/2 − dz² is +0.13, with z along the axis of Vzz; Mn3's d orbitals hold 5.92 electrons, and dxy + dx²−y² − (dxz + dyz)/2 − dz² is +0.17, with z along the axis of Vzz. These counts move charge from anions to cations, so they compare only between sites with like neighbours, and to about 0.03 electron. A positive imbalance makes Vzz more positive, but uneven p orbitals, which aren't counted, often outweigh it.", "At P1, P2 and P3, a coarser mesh of k-points may change the gradient by up to a quarter, or by 0.04 × 10²¹ V/m² where it is small.", "The gradients are those of the magnetic state, whose order, uneven filling of the orbitals or slight distortion can give a site a gradient or an asymmetry that the structure's symmetry forbids. Where it makes a site's atoms differ, the largest is given. Vzz runs from −1.74 to +1.81 at Mn1, from −1.54 to +2.00 at Mn2, from +1.52 to +3.47 at Mn3, from −1.27 to +1.31 at Mn4, from −0.79 to +1.57 at P2 and from −1.32 to +1.58 at P3. An NQR line leaves out the hyperfine field of that order, which would split it.", "Where the asymmetry is near 1, Vzz's sign and axis say little.", "The remaining notes are on the crystal's structure and ground state.", "A non-collinear magnetic order, of which none was calculated, is likely to be lower.", "In its magnetic order, a distortion strains the crystal by up to 0.3% and shifts atoms by up to 0.04 Å, which is averaged out in the structure that is given."]}, "run_times": {"this_property": ["Our DFT code, r²SCAN single point with electric field gradients, 2 runs (42 atoms, spin-polarised): 7.0 min (96 k-points) and 14 min (168 k-points) on 16 vCPUs (AMD EPYC).", "Our DFT code, r²SCAN single point (42 atoms, 160 k-points, spin-polarised): 8.0 min on 16 vCPUs (AMD EPYC).", "Together these used 7.7 vCPU-hours."]}}